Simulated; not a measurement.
{"formula": "Co2MoAl", "space_group": "P4/mmm", "property": "magnetic moments under pressure", "method": {"name": "r²SCAN, from cells of slightly less and more volume with the shape and atoms relaxed, at 0 K", "program": "dft", "known_error": "In our tests of r²SCAN on three strongly magnetic metals, the net moment's fall with pressure was within 12% of the measured one in two of them, but three times too small in YFe₂, and in 29 crystals whose d ln m/d ln V was 1 or more, another meta-GGA found no magnetic order in half, and typically differed by a factor of two in the rest."}, "notes": ["The remaining notes are on the crystal's structure and ground state.", "r²SCAN puts the magnetic metals Cr, Fe and Co too low in energy beside many of their compounds, so one that has been made can seem unstable, most of all where that element is among its competing phases.", "r²SCAN can give a metal moments that are too large, or that the real one lacks, and can choose the wrong order."], "structure": {"cell": {"a": 2.754, "c": 6.518}, "sites": [["Co", "2g", 0, 0, 0.2665], ["Mo", "1c", 0.5, 0.5, 0], ["Al", "1d", 0.5, 0.5, 0.5]], "relaxed_in": "r²SCAN", "starting_structure": "a calculated one from the Alexandria database"}, "values": {"log_moment_slope_with_log_volume": 3.52, "hydrostatic_bulk_modulus_GPa": 165}, "ground_state": {"method": "r²SCAN", "program": "dft", "energy_above_hull_meV_per_atom": 59, "magnetic_order": "antiferromagnetic"}, "notes_on_the_results": {"notes": ["With 2% less and more volume (steps of 0.02 in ln V), and the shape and atoms relaxed, in the same magnetic order, the pressure changes by +3.43 and −3.19 GPa, which is a bulk modulus of 165 GPa. Each 1% of volume changes a by 0.43% and c by 0.15%.", "The integral of the spin density's size, which is 0.67 μB per atom, changes by −7.46% when squeezed and by +6.61% when stretched, so d ln m/d ln V is 3.52."]}, "run_times": {"this_property": ["r²SCAN relaxation in a fixed cell, 7 runs (8 atoms, 972 k-points, spin-polarised): from 10 s to 19 s (both of those: 3 steps) on 16 vCPUs (AMD EPYC), summing to 1.7 min."]}}